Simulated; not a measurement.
{"formula": "CaCu3Rh4O12", "space_group": "Im-3", "property": "thermal expansion", "method": {"name": "harmonic phonons by finite displacements in r²SCAN", "program": "Our DFT code for the forces and phonopy 4.13 for the interpolation, with our own scripts for the force constants and sums", "known_error": "In our tests of r²SCAN, 11 of 136 crystals with a measured structure had an imaginary mode, and in 7 crystals whose lowest mode was at 20i to 73i cm⁻¹, VASP's lay within 9 cm⁻¹ of it."}, "notes": ["The electrons are smeared by 0.15 eV, which weakens any anomaly that comes from the Fermi surface.", "The k-points can move a metal's low modes far: in our tests a denser mesh raised one by half in one metal, and made a large imaginary one real in another.", "The spectrum is that of this magnetic state, and weak moments that the real metal lacks could hide an instability.", "The remaining notes are on the crystal's structure and ground state.", "The measured crystal that matches it was made under high pressure, and may be only metastable at normal pressure.", "r²SCAN binds monovalent Cu in oxides too weakly against divalent Cu and the metal, by about 0.1 eV for each Cu atom in our test against measurement. So it makes Cu₂O unstable against CuO and Cu, though the real one is stable.", "Without a U, r²SCAN can turn an insulating oxide or halide with moments into a metal.", "r²SCAN can give a metal moments that are too large, or that the real one lacks, and can choose the wrong order."], "caution": "Some of these results are doubtful; see the notes after them.", "structure": {"cell": {"a": 7.387}, "sites": [["Ca", "2a", 0, 0, 0], ["Cu", "6b", 0, 0.5, 0.5], ["Rh", "8c", 0.25, 0.25, 0.25], ["O", "24g", 0, 0.1672, 0.3108]], "relaxed_in": "r²SCAN", "starting_structure": "a measured one from the Crystallography Open Database"}, "values": {"mean_linear_expansion_at_300_K_1e-6_per_K": null}, "ground_state": {"method": "r²SCAN", "program": "our DFT code", "energy_above_hull_meV_per_atom": 9, "magnetic_order": "ferromagnetic"}, "notes_on_the_results": {"notes": ["No expansion was calculated, since the quasi-harmonic approximation needs every phonon to be real.", "The imaginary modes weren't calculated again with more k-points, although too few can make one where the bands are steep.", "There are imaginary modes at 3 of the 3 wavevectors that were calculated. The lowest calculated mode is 87i cm⁻¹ at Γ. It has 100% of its kinetic energy on O. O moves furthest. So in r²SCAN the crystal would distort at 0 K, but that functional can invent such a mode in a magnetic metal. In our test it gave a stable ferromagnet (hcp Co) a mode of about 250i cm⁻¹ in two codes, where PBEsol has a real one at 266 cm⁻¹.", "The remaining notes are on the crystal's structure and ground state.", "The Rh ions lie on a symmetry axis and, by a rough count from the net moment, may have their d level partly filled. Uniform strains that split it led to no clearly lower state, but no run started from a Jahn–Teller distortion that alternates from ion to ion. So r²SCAN could have missed a gap that needs such a distortion, or an order of the orbitals or charges."]}, "run_times": {"this_property": ["Our DFT code, r²SCAN single point (20 atoms, 6×6×6 k-mesh, spin-polarised): 28 s on 4 vCPUs (Intel Xeon).", "Our DFT code, r²SCAN single point, 28 runs (spin-polarised): from 49 s (20 atoms, 6×6×6 k-mesh) to 5.0 min (40 atoms, 108 k-points) on 16 vCPUs, summing to 71 min.", "phonopy, phonon spectrum and thermal properties from given force constants (20 atoms): 2 s on 4 vCPUs (AMD EPYC).", "phonopy, phonon density of states from given force constants (20 atoms): 2 s on 4 vCPUs (AMD EPYC).", "Together these used 19 vCPU-hours."]}}